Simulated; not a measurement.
{"formula": "BaNb8O14", "space_group": "Pbam", "property": "surface energy and band edges", "of": {"face": "(1 0 0)", "termination": "3 O, with O at 0.24 Å beneath it as cut"}, "method": {"name": "r²SCAN on a slab, with HSE06 for the band edges that are marked so", "program": "dft", "known_error": "In our tests on ten faces, ionisation energies were on average 0.4 eV off in HSE06 and 0.8 in r²SCAN, and up to 1.1 and 1.7 too low (MgO), and seven faces' affinities 0.3 and 0.4 eV off on average, and up to 0.9 and 1.2; the surface energy is untested."}, "notes": ["The band edges given are the crystal's own.", "The surface stress is rough: in our test on one face of a metal, it went from 0.8 to 1.9 N/m with the mesh and the thickness.", "The cut isn't flat, but goes round some atoms.", "The cut breaks 9.8 Ba–O (2.78 to 2.87 Å) and 9.8 Nb–O (2.05 to 2.18 Å) bonds per nm², for the two new faces together.", "The slab is bare and stoichiometric. A learned potential (PET-OMat) chose its cut and starting positions, from which r²SCAN relaxed it, with its middle held. A reconstruction may have been missed."], "caution": "Some of these results are doubtful; see the notes after them.", "values": {"surface_energy_J_per_m2": 1.39, "ionisation_energy_eV": 5.51, "electron_affinity_eV": 5.18, "ionisation_energy_hse06_eV": 6.08, "electron_affinity_hse06_eV": 5.22, "work_function_eV": 5.07, "gap_at_face_eV": 0.0, "tensile_surface_stress_averaged_over_directions_N_per_m": -3.0, "outer_atoms_move_out_from_slab_middle_A": {"O": -0.19}}, "structure": {"cell": {"a": 9.378, "b": 10.283, "c": 5.956}, "sites": [["Ba", "2a", 0, 0, 0], ["Nb", "4g", 0.119, 0.3351, 0], ["Nb", "4h", 0.1184, 0.8367, 0.5], ["Nb", "8i", 0.1238, 0.5763, 0.2311], ["O", "2b", 0, 0, 0.5], ["O", "2d", 0, 0.5, 0.5], ["O", "4g", 0.2431, 0.1553, 0], ["O", "4h", 0.2305, 0.6788, 0.5], ["O", "8i", 0.0063, 0.7534, 0.2477], ["O", "8i", 0.2435, 0.9126, 0.2508]], "relaxed_in": "r²SCAN", "starting_structure": "a calculated one from the Materials Project", "slab": {"atoms": 138, "thickness_A": 28.1, "surface_cell": {"a": 5.96, "b": 10.28, "gamma": 90.0}}}, "ground_state": {"method": "r²SCAN", "program": "dft", "energy_above_hull_meV_per_atom": 0, "magnetic_order": "none"}, "notes_on_the_results": {"notes": ["Relaxing moves Nb atoms by up to 1.1 Å, so the values are of a face that has rearranged, and may no longer end as it was cut.", "The face has states of its own at the Fermi level. Moments or a larger reconstruction could open a gap and lower the energy.", "In the slab's middle the Fermi level lies 0.1 eV above the crystal's gap. In a thick crystal, charge would pass between the face and the inside and bend the bands, so the ionisation energy and the affinity may be too high by about as much.", "HSE06 was run on a mesh that is coarse for a slab with no gap, so its band edges are less sure.", "The remaining notes are on the crystal's structure and ground state.", "In r²SCAN, a gap as narrow as this crystal's is often half the real one, or less."]}, "run_times": {"this_property": ["The learned potential PET-OMat, first guess at the structure, which DFT may not use (46 atoms): 11 s on 4 vCPUs (AMD EPYC).", "The learned potential PET-OMat, screening and relaxations of candidate slabs, 4 runs: from 2.8 min (at most 128 atoms, 1 face) to 8.4 min (at most 200 atoms, 8 faces) on 16 vCPUs, summing to 18 min.", "r²SCAN single point, 14 runs: from 23 s (46 atoms, 75 k-points) to 23 min (138 atoms, 15 k-points, cell with vacuum) on 16 vCPUs, summing to 90 min.", "r²SCAN single point, 5 runs (138 atoms, cell with vacuum): from 14 min (40 k-points) to 19 min (60 k-points) on 32 vCPUs (AMD EPYC), summing to 80 min.", "r²SCAN single point (46 atoms, 6 k-points, cell with vacuum): 87 s on 4 vCPUs (AMD EPYC).", "r²SCAN relaxation in a fixed cell, 11 runs (cell with vacuum): from 4.3 min (46 atoms, 12 k-points, 8 steps) to 2.0 h (138 atoms, 28 k-points, 9 steps) on 16 vCPUs, summing to 8.6 h.", "HSE06 single point with band energies (46 atoms, 45 k-points, bands at 1 k-point): 8.6 min on 32 vCPUs (Intel Xeon).", "HSE06 single point, 4 runs: from 6.8 min (46 atoms, 45 k-points) to 1.8 h (92 atoms, 8 k-points, cell with vacuum) on 32 vCPUs, summing to 4.5 h.", "HSE06 single point (46 atoms, 6 k-points, cell with vacuum): 9.4 min on 16 vCPUs (AMD EPYC).", "r²SCAN single point with band energies, 2 runs: 32 s (46 atoms, 45 k-points, bands at 1 k-point) and 8.0 min (92 atoms, 15 k-points, bands at 18 k-points, cell with vacuum) on 16 vCPUs.", "Together these used 364 vCPU-hours.", "These runs were for 4 cuts of its faces together."]}}